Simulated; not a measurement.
{"formula": "RbFeRu2O8", "space_group": "C2/m", "property": "Bader charges", "method": {"name": "r²SCAN+U (U = 2.5 eV on Fe), with Bader's analysis of the density", "program": "our DFT code", "known_error": "In our tests on over 100 crystals, our DFT code's and VASP's mean charges of an element differed by 0.01 e in the median, and by about 0.3 e at most, in perchlorates, where our DFT code's match a calculation with all the electrons."}, "notes": ["Sites are numbered by element in the order of the structure's list, and are given only where an element's atoms differ by 0.05 e or more.", "A Bader charge is not an oxidation state: in a salt it's usually smaller, and in an alloy it also counts how the atoms share the space.", "Our own script averages the atoms' charges, and gives any maximum of the density on a bond between two like atoms of a non-metal or metalloid to those atoms.", "The remaining notes are on the crystal's structure and ground state.", "r²SCAN+U can choose the wrong magnetic order, or give one to a crystal that really has none."], "caution": "The crystal's structure or ground state is in some doubt; see the notes after the results.", "values": {"mean_charges_e": {"Rb": 0.91, "Fe": 1.93, "Ru": 2.15, "O": -0.89}, "charges_of_unlike_sites_e": {"O1": -0.89, "O2": -0.81, "O3": -0.94}, "mean_basin_volumes_Å3": {"Rb": 26.0, "Fe": 7.6, "Ru": 12.7, "O": 16.3}}, "structure": {"cell": {"a": 8.431, "b": 5.732, "c": 8.147, "beta": 97.92}, "sites": [["Rb", "2a", 0, 0, 0], ["Fe", "2c", 0, 0, 0.5], ["Ru", "4i", 0.3892, 0, 0.7016], ["O", "4i", 0.2344, 0, 0.5299], ["O", "4i", 0.3201, 0, 0.891], ["O", "8j", -0.0038, 0.244, 0.3201]], "relaxed_in": "r²SCAN+U (U = 2.5 eV on Fe)", "starting_structure": "a calculated one from the Alexandria database"}, "ground_state": {"method": "r²SCAN+U", "program": "our DFT code", "energy_above_hull_meV_per_atom": 91, "magnetic_order": "antiferromagnetic", "kind_of_order_is_decided_in_this_method": false}, "notes_on_the_results": {"notes": ["The basins leave out 3% of the cell, where the density is under 0.001 electrons per bohr³.", "The remaining notes are on the crystal's structure and ground state.", "The magnetic order is undecided, since the lowest states are too close to rank with confidence.", "The gap depends on the order: in r²SCAN+U and on the same k-points, another state, with a net moment of 1.0 μB per formula unit, has a gap that is 0.06 eV narrower.", "The crystal has moments on Ru, which has no U, and in our tests on such compounds the gap in r²SCAN+U was typically a third of HSE06's.", "The ground state leaves out spin–orbit coupling, which is strong on Ru, and can change or remove the moments, and with them the order and any gap."]}, "run_times": {"this_property": ["Our DFT code, r²SCAN+U single point with Bader charges (24 atoms, 98 k-points, spin-polarised): 43 s on 16 vCPUs (AMD EPYC)."]}}